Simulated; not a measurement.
{"formula": "SrCrO3", "space_group": "P4/mbm", "property": "effective masses", "method": {"name": "r²SCAN+U without spin–orbit coupling or phonons, as the bare bands' conductivity masses, averaged over each edge's carriers at 300 K", "program": "The DFT code and BoltzTraP2 26.3.1"}, "notes": ["A carrier's mass is the harmonic mean over directions.", "The distance to the next band is the least at one k-point, among the states within 0.1 eV of the edge.", "The moments are held in their order, which a real crystal may have lost at 300 K. Another order, even of nearly the same energy, can halve or double a heavy mass.", "Values are capped at 50 mₑ. A heavier mass is only rough, and the interpolation's noise can make it far too light.", "The calculated cell is nearly 2 copies of a smaller one. That folds the bands, so the next band can be the same one, brought from another wavevector.", "These masses can depend strongly on the U, and with the same U two codes differed by a quarter in one of our tests. Real carriers in such a crystal may hop as small polarons, which are left out.", "The remaining notes are on the crystal's structure and ground state.", "r²SCAN+U can choose the wrong magnetic order, or give one to a crystal that really has none."], "caution": "Some of these results are doubtful; see the notes after them.", "structure": {"cell": {"a": 5.439, "c": 3.775}, "sites": [["Sr", "2a", 0, 0, 0], ["Cr", "2c", 0, 0.5, 0.5], ["O", "2d", 0, 0.5, 0], ["O", "4h", 0.2437, 0.7437, 0.5]], "relaxed_in": "r²SCAN+U (U = 1 eV on Cr)", "starting_structure": "a calculated one from the Open Quantum Materials Database"}, "values": {"electron_mass_mₑ": 13, "electron_masses_by_direction_mₑ": {"in the ab plane": 14, "along c": 11}, "electron_density_of_states_mass_mₑ": 27, "effective_density_of_conduction_states_at_300_K_per_cm3": 3.5e+21, "distance_to_the_next_conduction_band_of_its_spin_eV": 0.0, "hole_mass_mₑ": 2.8, "hole_masses_by_direction_mₑ": {"in the ab plane": 1.9, "along c": "over 50"}, "hole_density_of_states_mass_mₑ": 6.6, "effective_density_of_valence_states_at_300_K_per_cm3": 4.2e+20, "distance_to_the_next_valence_band_of_its_spin_eV": 0.0}, "ground_state": {"method": "r²SCAN+U", "program": "dft", "energy_above_hull_meV_per_atom": 31, "magnetic_order": "antiferromagnetic"}, "notes_on_the_results": {"notes": ["Holes: 1.87 mₑ in the ab plane and 94 along c, with a harmonic mean of 2.78. Their density-of-states mass, with all bands and valleys, is 6.57 mₑ. Two bands of one spin meet at the edge, to within 5 meV.", "The gap of these bands, 0.52 eV, is well under HSE06's, 2.10, but HSE06 can overstate the gaps of such compounds, so either may be the nearer.", "The real crystal may be a metal, without these band edges.", "The remaining notes are on the crystal's structure and ground state.", "The crystal's structure is within 0.1 Å of space group Pm-3m.", "The crystal's relaxation began in space group Pnma with 20 atoms in the primitive cell, and ended within 0.03 Å of the higher symmetry of space group P4/mbm.", "In our tests on oxides of tetravalent or pentavalent Cr, so narrow a gap in r²SCAN with a U was typically a quarter of HSE06's. So it may be several times too narrow, though the only one that we could set against measurement was too wide."], "on_the_method": {"known_error": "We have no test on magnets or on bands as narrow as its electrons', whose masses depend strongly on the functional and the U, and whose real carriers often hop as small polarons."}}, "run_times": {"this_property": ["r²SCAN+U single point with band energies, 6 runs (20 atoms, 200 k-points, spin-polarised): from 13 s (bands at 2 k-points) to 50 s (bands at 320 k-points) on 16 vCPUs, summing to 3.2 min.", "BoltzTraP2, band interpolation and Boltzmann transport (20 atoms, 10 bands, 589 irreducible k-points): 8 s on 4 vCPUs (AMD EPYC).", "Together these used 52 vCPU-minutes."]}}